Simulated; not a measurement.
{"material": "amorphous SiO₂/largely crystalline HfO₂ with an oxide layer of 75% Ta and 25% In", "family": "dipole layers between amorphous silica and largely crystalline hafnia", "design": {"dopant": "In", "codopant": "Ta", "share": 75}, "added_cations_1e14_per_cm2": {"In": 1.81, "Ta": 5.44}, "method": "Learned potentials made this structure. NEP89 quenched the two films, and PET-MAD relaxed them, and then, with every mass set to 25 u, melted the middle of the stack at 5000 K, held it at 3200 K for 4.5 ps, cooled it to 1400 K in 9 ps and then to 100 K, and relaxed it. r²SCAN at 500 eV (PAW, Γ point, dipole correction) then relaxed it for up to 12 steps, towards 0.12 eV/Å. Atoms tagged 0 stayed where the potentials put them, and those tagged 2 moved as one body. The undoped stacks' and crystalline oxides' values were calculated beforehand in the DFT code, with the same PAW files. A threshold shift is the vacuum step of a blank, which is the same stack with a layer of HfO₂, less this stack's.", "check_against_measurements": "This method missed its check: for six elements, differences between mean shifts were 0.32 V off, where 0.25 was allowed and predicting no change gives 0.44. That supports a large change's direction, and not its size. The other quantities are unchecked. No measured shift was compared for In.", "limits": "There is no silicon channel, gate metal or fixed charge, and the layer was put at the interface by hand. The potentials have no explicit long-range electrostatics. PET-MAD's energies favour large dipoles more than r²SCAN's do, so it probably exaggerates differences between layers. The slab's free faces can set its gap. The melt's height is fixed by an assumed volume for each oxide, which the added thickness mostly repeats.", "note": "This is one small glass. Its step scatters from glass to glass by 0.6 to 1.2 V, depending on the layer, so only the mean of many is a prediction. A state's shares are as the DFT code divides it among the atoms, and another division would give other shares.", "zero_of_the_shifts": "The blank only adds HfO₂ to HfO₂, which should shift nothing, yet its vacuum step lies 0.26 ± 0.05 V from that of the stack with no layer, for an unknown cause. So the zero of these shifts is unsure by about that much, and those from the blank were mostly more negative than the measured ones. This layer's mean shift is negative from the blank and positive from the stack with no layer, so the calculation doesn't show which way it moves a threshold.", "threshold_shift_of_all_cells_V": {"mean": -0.148, "standard_error": 0.063, "cells": 125, "mean_from_the_stack_with_no_layer": 0.108}, "r2SCAN": {"vacuum_step_hafnia_less_silica_eV": -1.055, "slab_gap_eV": 3.703, "highest_filled_state_shares": {"O": 0.95, "Si": 0.0, "Hf": 0.05, "Ta": 0.0, "In": 0.0}, "lowest_empty_state_shares": {"O": 0.4, "Si": 0.01, "Hf": 0.09, "Ta": 0.45, "In": 0.06}, "threshold_shift_V": -0.047, "largest_force_left_eV_per_angstrom": 0.093, "dopants": {"In": {"effective_coordination_number": 4.73, "oxygen_bond_angstrom": 2.106, "share_of_its_oxygens_on_Si": 0.56, "share_of_its_oxygens_on_Hf": 0.22}, "Ta": {"effective_coordination_number": 4.68, "oxygen_bond_angstrom": 1.908, "share_of_its_oxygens_on_Si": 0.22, "share_of_its_oxygens_on_Hf": 0.63}}, "Si_O_Si_bridges": 43, "oxygens_on_one_Si": 10, "O_O_bonds": 0}, "structure_from_the_learned_potentials": {"cell_angstrom": [10.5, 10.5, 29.0], "elements": "O Si O Si O O Si Si O Si O Si O O O O Si O O O O Si Si O O O Si O O O O O Si O O O O Si O O O O Si O O Si Si Si O O O Si O O Si O O O O O O Si Si O O O O O Si Si Si Si O O O O O Hf O Hf O Hf O O O O Hf O O O Hf O O O Hf Hf O O O O O Hf O O O Hf O O O O O Hf Hf Hf Hf Hf Hf O O Hf O O O O Hf Hf O Hf O O Hf O Hf O O O O Hf Hf Hf O O O O O O Ta O O O Ta O Ta O O Ta O Ta O O O O In O O In O O O Ta", "tags": "11000111100000111010100001100110101010001001010000001100100111111111110012121112111122121221121111122122122212211212212221221212222211112212121111111111111111111111111111", "positions_angstrom": [[4.311, 9.614, 10.032], [6.72, 2.312, 11.02], [5.775, 4.204, 5.272], [0.482, 7.724, 5.915], [7.397, 4.171, 7.282], [3.107, 3.518, 9.563], [5.669, 10.165, 10.695], [0.972, 9.115, 11.743], [6.342, 3.37, 12.299], [7.151, 4.893, 5.835], [1.87, 5.605, 8.15], [2.647, 4.184, 8.161], [4.549, 8.046, 6.173], [10.038, 4.964, 7.147], [6.801, 2.617, 9.408], [7.267, 5.318, 9.91], [6.358, 6.606, 9.559], [0.224, 9.252, 5.371], [7.563, 7.71, 9.483], [6.677, 8.81, 7.286], [5.561, 1.193, 11.203], [1.114, 0.074, 5.823], [10.056, 5.0, 5.515], [2.691, 8.866, 8.076], [0.391, 0.531, 7.192], [8.98, 5.676, 11.896], [1.396, 1.563, 12.521], [0.072, 7.45, 7.491], [1.223, 1.496, 5.042], [10.028, 5.987, 9.592], [0.794, 2.676, 9.778], [8.544, 4.627, 5.011], [2.866, 9.793, 9.366], [0.797, 4.043, 5.035], [1.954, 2.487, 13.742], [3.434, 2.932, 5.326], [6.815, 10.182, 9.551], [5.918, 7.465, 6.804], [4.088, 4.281, 7.425], [10.306, 6.548, 5.033], [1.133, 8.563, 15.442], [8.363, 1.619, 7.377], [0.286, 5.98, 8.171], [9.077, 3.647, 10.169], [2.669, 10.062, 5.877], [5.252, 3.414, 13.607], [9.507, 0.617, 7.999], [7.537, 9.067, 8.632], [5.611, 6.534, 8.096], [2.092, 7.518, 5.863], [8.942, 9.605, 8.104], [4.738, 3.371, 6.229], [8.192, 1.787, 11.555], [9.597, 0.983, 9.582], [7.131, 2.637, 7.766], [1.788, 3.089, 7.289], [10.267, 6.302, 17.311], [5.706, 2.26, 6.999], [6.842, 6.506, 5.867], [5.952, 4.403, 14.745], [2.587, 1.737, 11.451], [9.858, 2.287, 10.51], [5.666, 7.655, 12.274], [5.38, 6.92, 10.808], [3.973, 4.224, 13.09], [1.75, 9.191, 10.364], [7.752, 1.295, 15.148], [2.653, 0.861, 9.028], [2.299, 2.168, 9.924], [8.817, 5.193, 10.326], [1.808, 2.898, 5.651], [3.081, 8.616, 6.511], [6.037, 9.21, 11.932], [1.968, 8.828, 23.985], [6.176, 2.438, 19.186], [5.468, 8.826, 23.981], [8.511, 3.885, 17.908], [0.193, 5.796, 19.41], [10.148, 8.999, 17.796], [3.719, 2.429, 23.547], [3.193, 2.66, 19.428], [3.659, 0.804, 19.691], [9.872, 6.779, 14.434], [0.771, 0.938, 18.878], [3.721, 3.898, 22.156], [7.221, 3.897, 22.165], [3.827, 4.437, 19.231], [1.977, 6.385, 23.93], [2.277, 5.578, 20.12], [0.218, 3.901, 22.168], [7.218, 2.424, 23.552], [1.15, 5.382, 12.47], [6.827, 9.691, 18.198], [8.968, 6.384, 23.936], [2.885, 7.69, 20.384], [9.951, 2.412, 18.706], [2.521, 1.344, 16.231], [4.055, 0.09, 17.93], [1.025, 7.725, 19.602], [1.972, 3.577, 23.977], [7.222, 1.172, 21.966], [9.535, 4.534, 16.336], [3.727, 6.426, 21.971], [0.211, 1.175, 21.97], [8.58, 2.461, 20.129], [5.471, 5.016, 22.453], [0.216, 9.147, 22.171], [7.221, 6.425, 21.974], [5.593, 7.245, 16.431], [3.717, 9.146, 22.164], [8.966, 3.576, 23.985], [4.087, 0.495, 15.313], [5.084, 8.895, 17.578], [3.72, 7.678, 23.558], [2.287, 4.71, 13.922], [0.218, 7.68, 23.565], [8.968, 5.016, 22.461], [2.257, 9.837, 20.33], [5.47, 1.132, 23.917], [7.219, 7.677, 23.561], [3.717, 1.172, 21.965], [6.721, 5.591, 18.323], [7.221, 9.144, 22.167], [5.47, 6.382, 23.931], [0.214, 9.705, 19.562], [0.217, 2.428, 23.555], [9.02, 5.213, 20.293], [5.47, 10.26, 22.448], [0.221, 6.427, 21.979], [8.966, 8.828, 23.989], [1.967, 10.264, 22.454], [5.466, 3.574, 23.978], [7.306, 4.081, 19.617], [10.104, 2.509, 16.655], [8.441, 1.021, 17.922], [0.63, 4.057, 18.665], [1.967, 1.136, 23.922], [8.967, 10.264, 22.455], [7.242, 0.813, 19.694], [1.972, 5.017, 22.455], [0.896, 0.035, 12.422], [8.965, 1.134, 23.928], [8.608, 9.047, 15.698], [5.41, 4.786, 20.349], [9.021, 3.908, 14.357], [5.862, 10.199, 15.948], [2.957, 8.226, 14.4], [7.878, 5.672, 15.913], [3.19, 10.102, 13.828], [4.91, 2.0, 14.288], [6.018, 5.51, 16.655], [1.087, 4.118, 15.482], [1.033, 2.132, 15.507], [4.342, 7.656, 13.205], [1.57, 8.017, 12.824], [10.401, 6.746, 12.68], [3.707, 8.903, 15.982], [10.122, 7.996, 16.246], [4.152, 7.75, 19.002], [8.955, 10.168, 20.335], [4.378, 4.688, 17.347], [10.461, 1.049, 14.485], [7.638, 5.344, 13.799], [10.494, 2.322, 12.067], [2.662, 6.376, 14.842], [8.813, 1.998, 13.558], [10.05, 8.316, 11.598], [6.9, 7.015, 13.04], [5.407, 0.002, 20.353], [7.686, 0.02, 16.46]]}, "structure_after_r2SCAN": {"cell_angstrom": [10.5, 10.5, 29.0], "elements": "O Si O Si O O Si Si O Si O Si O O O O Si O O O O Si Si O O O Si O O O O O Si O O O O Si O O O O Si O O Si Si Si O O O Si O O Si O O O O O O Si Si O O O O O Si Si Si Si O O O O O Hf O Hf O Hf O O O O Hf O O O Hf O O O Hf Hf O O O O O Hf O O O Hf O O O O O Hf Hf Hf Hf Hf Hf O O Hf O O O O Hf Hf O Hf O O Hf O Hf O O O O Hf Hf Hf O O O O O O Ta O O O Ta O Ta O O Ta O Ta O O O O In O O In O O O Ta", "tags": "11000111100000111010100001100110101010001001010000001100100111111111110012121112111122121221121111122122122212211212212221221212222211112212121111111111111111111111111111", "positions_angstrom": [[4.279, 9.577, 10.088], [6.735, 2.25, 11.02], [5.775, 4.204, 5.272], [0.482, 7.724, 5.915], [7.397, 4.171, 7.282], [3.097, 3.508, 9.562], [5.664, 10.111, 10.709], [0.962, 9.032, 11.709], [6.362, 3.272, 12.328], [7.151, 4.893, 5.835], [1.87, 5.605, 8.15], [2.647, 4.184, 8.161], [4.549, 8.046, 6.173], [10.038, 4.964, 7.147], [6.796, 2.595, 9.41], [7.29, 5.294, 9.868], [6.374, 6.586, 9.549], [0.224, 9.252, 5.371], [7.568, 7.701, 9.469], [6.677, 8.81, 7.286], [5.576, 1.137, 11.221], [1.114, 0.074, 5.823], [10.056, 5.0, 5.515], [2.691, 8.866, 8.076], [0.391, 0.531, 7.192], [8.974, 5.58, 11.888], [1.422, 1.468, 12.498], [0.072, 7.45, 7.491], [1.223, 1.496, 5.042], [10.042, 5.961, 9.601], [0.799, 2.641, 9.779], [8.544, 4.627, 5.011], [2.858, 9.781, 9.373], [0.797, 4.043, 5.035], [1.974, 2.395, 13.714], [3.434, 2.932, 5.326], [6.784, 10.164, 9.538], [5.918, 7.465, 6.804], [4.088, 4.281, 7.425], [10.306, 6.548, 5.033], [1.145, 8.42, 15.357], [8.363, 1.619, 7.377], [0.286, 5.98, 8.171], [9.092, 3.602, 10.144], [2.669, 10.062, 5.877], [5.275, 3.259, 13.645], [9.507, 0.617, 7.999], [7.537, 9.067, 8.632], [5.611, 6.534, 8.096], [2.092, 7.518, 5.863], [8.942, 9.605, 8.104], [4.738, 3.371, 6.229], [8.22, 1.734, 11.523], [9.613, 0.946, 9.579], [7.131, 2.637, 7.766], [1.788, 3.089, 7.289], [10.274, 6.15, 17.286], [5.706, 2.26, 6.999], [6.842, 6.506, 5.867], [6.006, 4.24, 14.76], [2.596, 1.664, 11.417], [9.862, 2.241, 10.516], [5.691, 7.589, 12.261], [5.39, 6.866, 10.796], [4.001, 4.086, 13.133], [1.695, 9.176, 10.31], [7.796, 1.048, 15.077], [2.682, 0.848, 8.996], [2.307, 2.141, 9.906], [8.825, 5.144, 10.31], [1.808, 2.898, 5.651], [3.081, 8.616, 6.511], [6.096, 9.136, 11.91], [2.012, 8.543, 23.906], [6.208, 2.17, 19.117], [5.512, 8.54, 23.902], [8.495, 3.671, 17.834], [0.218, 5.597, 19.383], [10.231, 8.872, 17.71], [3.763, 2.143, 23.468], [3.237, 2.444, 19.39], [3.725, 0.589, 19.627], [9.937, 6.604, 14.388], [0.805, 0.755, 18.84], [3.765, 3.613, 22.077], [7.265, 3.611, 22.086], [3.839, 4.22, 19.149], [2.021, 6.1, 23.851], [2.297, 5.348, 20.053], [0.262, 3.616, 22.09], [7.262, 2.138, 23.473], [1.181, 5.289, 12.395], [6.898, 9.45, 18.141], [9.012, 6.099, 23.858], [2.92, 7.451, 20.324], [9.972, 2.207, 18.628], [2.558, 1.289, 16.274], [4.122, -0.077, 17.838], [1.06, 7.517, 19.54], [2.016, 3.291, 23.898], [7.266, 0.886, 21.887], [9.558, 4.378, 16.308], [3.771, 6.141, 21.892], [0.255, 0.89, 21.892], [8.609, 2.22, 20.062], [5.515, 4.73, 22.374], [0.26, 8.861, 22.092], [7.265, 6.139, 21.896], [5.627, 7.066, 16.388], [3.761, 8.861, 22.086], [9.01, 3.29, 23.906], [4.113, 0.355, 15.419], [5.138, 8.68, 17.551], [3.764, 7.392, 23.479], [2.286, 4.614, 13.873], [0.262, 7.394, 23.486], [9.012, 4.731, 22.382], [2.322, 9.611, 20.248], [5.514, 0.847, 23.838], [7.263, 7.391, 23.482], [3.761, 0.886, 21.886], [6.752, 5.413, 18.308], [7.265, 8.858, 22.088], [5.514, 6.097, 23.852], [0.277, 9.507, 19.502], [0.261, 2.143, 23.476], [9.052, 4.951, 20.23], [5.514, 9.975, 22.369], [0.265, 6.142, 21.9], [9.01, 8.542, 23.91], [2.011, 9.978, 22.375], [5.51, 3.289, 23.899], [7.325, 3.835, 19.547], [10.122, 2.358, 16.588], [8.487, 0.806, 17.847], [0.625, 3.887, 18.562], [2.011, 0.851, 23.843], [9.011, 9.978, 22.376], [7.293, 0.559, 19.624], [2.016, 4.732, 22.376], [0.932, -0.057, 12.412], [9.009, 0.848, 23.849], [8.63, 8.799, 15.626], [5.423, 4.515, 20.27], [9.018, 3.757, 14.33], [5.906, 9.987, 15.92], [2.96, 8.135, 14.375], [7.926, 5.545, 15.884], [3.172, 10.04, 13.909], [4.934, 1.856, 14.347], [6.069, 5.336, 16.632], [1.093, 4.008, 15.436], [1.08, 2.014, 15.471], [4.353, 7.628, 13.165], [1.607, 7.916, 12.737], [10.428, 6.647, 12.627], [3.732, 8.719, 15.978], [10.162, 7.817, 16.201], [4.175, 7.53, 18.948], [8.999, 9.898, 20.257], [4.432, 4.47, 17.283], [10.518, 0.9, 14.468], [7.654, 5.22, 13.77], [10.513, 2.226, 12.061], [2.7, 6.261, 14.788], [8.854, 1.84, 13.55], [10.032, 8.254, 11.6], [6.891, 6.899, 13.035], [5.448, -0.279, 20.272], [7.731, -0.215, 16.398]]}, "run_times": ["melt and quench of 2 cells with the learned potential PET-MAD, 64 runs (170 atoms): 2,376 to 5,275 s each on 4 vCPUs (AMD EPYC, Intel Xeon).", "r²SCAN relaxation, 128 runs (170 atoms): 103 to 959 s each on 16 vCPUs (AMD EPYC, Intel Xeon).", "HSE06 single point, 4 runs (170 atoms): 453 to 756 s each on 16 vCPUs (AMD EPYC, Intel Xeon)."]}